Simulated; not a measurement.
{"formula": "KLi2AsSe4", "space_group": "I-42m", "property": "band gap", "method": {"name": "HSE06, without phonons or spin–orbit coupling, but for the values that name the coupling", "program": "dft", "known_error": "In our tests on 150 semiconductors to which it gave 1 to 4 eV, HSE06 missed the measured gap by 0.3 eV on average, and was up to about 1 eV too narrow in ionic ones."}, "notes": ["Coordinates of k are in the reciprocal axes of the conventional cell."], "structure": {"cell": {"a": 6.912, "c": 8.443}, "sites": [["K", "2a", 0, 0, 0], ["Li", "4d", 0, 0.5, 0.25], ["As", "2b", 0, 0, 0.5], ["Se", "8i", 0.1954, 0.1954, 0.343]], "relaxed_in": "r²SCAN+rVV10", "starting_structure": "a calculated one from the Alexandria database"}, "values": {"band_gap_eV": 1.79, "gap_type": "direct", "valence_top_at": "zone-boundary point k = (0, 0, 1)", "conduction_bottom_at": "zone-boundary point k = (0, 0, 1)", "least_direct_gap_eV": 1.79, "band_gap_with_spin_orbit_eV": 1.75}, "ground_state": {"method": "r²SCAN+rVV10", "program": "dft", "energy_above_hull_meV_per_atom": 0, "band_gap_eV": 1.16, "magnetic_order": "none"}, "notes_on_the_results": {"notes": ["The gap with spin–orbit coupling is HSE06's, less the 0.04 eV that the coupling takes from the gap in r²SCAN on this structure."]}, "run_times": {"this_property": ["HSE06 single point with band energies (8 atoms, 5×5×5 k-mesh, bands at 3 k-points): 31 s on 16 vCPUs (Intel Xeon).", "r²SCAN single point, 2 runs (8 atoms): 10 s (75 k-points) and 16 s (192 k-points) on 4 vCPUs (Intel Xeon).", "r²SCAN single point with band energies, 2 runs (8 atoms, 75 k-points): 10 s (bands at 10 k-points) and 20 s (bands at 59 k-points) on 4 vCPUs (Intel Xeon).", "r²SCAN+SOC single point with band energies (8 atoms, 75 k-points, with a search for the band edges over many further k-points): 29 s on 16 vCPUs (Intel Xeon).", "Together these used 20 vCPU-minutes.", "Of these, the runs added for a study of the band edges with spin–orbit coupling (methods run: r²SCAN, r²SCAN+SOC) used 11 vCPU-minutes.", "A calculation may also rest on runs that weren't added for it."]}}